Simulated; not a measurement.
{"what": "the Al 2p, Ti 2p and O 1s XPS lines at a defect", "defect": "interstitial H", "place": "0.9 Å from the electrode's outer plane at interface 1", "stack": "amorphous HfO₂ between Ti₃AlC(001) electrodes", "series": ["XPS lines: Interstitial H, in a stack of amorphous HfO₂ between Ti₃AlC(001) electrodes, by its depth", "XPS lines: Interstitials at interface 1, in a stack of amorphous HfO₂ between Ti₃AlC(001) electrodes, by the element", "XPS lines: Interstitial H at the interface, for amorphous HfO₂ between electrodes, by the electrode"], "model": "The clean cell has 285 atoms and an area of 139 Å², with sides of 11.8 and 11.8 Å. It repeats the electrode and the oxide with no vacuum, so it's a shorted capacitor with two interfaces, whose outer planes of metal are 18.5 Å apart. The electrode is 5 atomic planes of cubic antiperovskite Ti₃AlC(001), ending in its planes of Ti and Al, as a stand-in for TiAlC. It has r²SCAN's lattice. The oxide has its exact formula, with no further oxygen for the electrode. So thin a glass lies partly in layers along the electrodes. The learned potential PET-MAD melted the oxide and cooled it over 19 ps to its bulk's density, with springs that kept the electrode whole and the layers from mixing. r²SCAN took the lowest of 3 such stacks, tried 14 local disturbances on it (none of the last round lowered it by over 0.06 eV), and relaxed its atoms and period. It is one model, and a real interface has many structures. A barrier comes from a straight line through the oxide's inner potentials, extended towards the metal, though in a glass they can bend. ", "method": "XPS binding energies by ΔSCF in VASP 6.6.1, with plane waves to 420 eV and PAW potentials, in the meta-GGA r²SCAN, the meta-GGA LAK and the GGA PBEsol, each self-consistent. A binding energy is the total energy with one core electron taken from one atom, less the ground state's, with the atoms held. The valence electrons relax about the hole. The hole is spherical and has no spin, and the other core electrons are frozen, so there are no multiplets, spin–orbit splittings, satellites or widths. The structures were relaxed beforehand in our DFT code's r²SCAN. The runs have the one k-point (¼, ¼, 0), 0.2 eV of Gaussian smearing and no spin. The electron goes to the Fermi level, so the cell stays neutral. The hole's periodic images are removed by this study's own model of a Gaussian charge between grounded plates, with the oxide's calculated optical permittivity. The metal's electrons screen the hole, partly on its own atom, whose gain is counted in the bands within about 1 eV of the Fermi level. Holes are made only in the metal and within about 5.5 Å of it, since in so small a cell a further one and its images can pull the oxide's conduction band down to the Fermi level. The defect has the lowest form that a search found near its site, from starts that were built by rule or proposed by learned potentials. It's named as it was built, and its bonds show what it became. Only a few of the added and near atoms have a hole. Most near ones were picked for a bond to an added atom or for the largest change of their potential in our DFT code, so they aren't typical. The Fermi level sets its charge. Its own images are removed by that model too, with the static permittivity and a charge that is fitted to the far atoms' levels. The PAW files are Al_GW, C, H, Hf_sv_GW, O and Ti_sv. Where mixing didn't settle, a run went on by direct minimisation, and any error from FEXCP is that first try's.", "known_errors": "Against measurements, this study's HSE06 values (r²SCAN's at metals) were off on average by 0.32 eV (28.4%) in 55 shifts of atoms at interfaces or defects (with the right sign in 50 of the 51 of 0.3 eV or more), 0.33 eV (12.1%) in 16 shifts between layers (with the right sign in 16 of the 16 of 0.3 eV or more) and 0.42 eV (42% of a typical shift of 1 eV) in 38 lines counted from another element's or from a metal's Fermi level. Our marks are 25% with nine right signs in ten for each of the first two groups, and 0.5 eV for the third. By those, the first misses. Without GeO₂'s values, whose miss led us to change Ge's PAW file, the first group was 0.29 eV (26.6%) off, and the first misses. 49 more measured values have no calculated one. A measured peak's assignment to a bonding is itself often inferred, and some were measured on another shell, as Ga's and Ge's 3d. Of the shifts in the first two groups, O's 12 were 0.50 eV (32.1%) off. As a test of the frozen core, HSE06's shifts between gas molecules were set against all-electron ΔSCF in PySCF: Al 2p was, on average over 2 shifts, 0.15 eV (12%) off; Ti 2p was, in one shift, 0.29 eV (7%) too large; O 1s was, on average over 15 shifts, 0.02 eV (1%) off. The oxide's binding energies include this model's interface dipole, and are probably too high: against 18 measurements, such stacks' barriers for electrons in our DFT code's HSE06 were 0.8 eV off on average (25%) with oxidised interfaces and 1.3 eV (42%) with stoichiometric ones, mostly too low. In r²SCAN, in two stacks on Ru, a 4 × 4 mesh of k-points lowered the metal's line by 0.12 to 0.13 eV, which can be most of a metal atom's shift, and six of the oxide's by up to 0.06 eV (6% of a shift of 1 eV). In four stacks, twice the area moved eight of the oxide's lines by −0.07 to +0.12 eV. It raised most those whose hole draws part of an electron into the oxide, as happens where the barrier is low. ", "notes": ["With spin, our DFT code's r²SCAN gives some of the clean stack's atoms moments of up to 0.6 μB, which these runs lack."], "conventions": "A shift is positive where the binding energy is higher, and counts from a layer's mean line in the clean stack: Al 2p and Ti 2p from that of the electrode and O 1s from that of the amorphous HfO₂. A mean line is that of the layer's regular inner atoms, with their mean initial state and the mean screening of up to three of them. In the oxide they are those 3 to 5.5 Å from the metal, which screens them more than it would a thick film, and so unevenly that this zero is uncertain by a few tenths of an eV. A shift's initial-state part is that of the core's Kohn–Sham level in the ground state, and its final-state part is the rest, which comes from how the hole is screened. Each binding energy is calculated as a difference from the same line in a gas, and put on an absolute scale by the measured Al 2p at 79.33 eV in Al(C₅H₇O₂)₃ (as given in Schaaf, Lawrence Berkeley Laboratory preprint LBL-4176, 1975, on an old scale that is probably about 0.2 eV low), Ti 2p₃/₂ at 465.4 eV in TiCl₄ (as given in Kahk, Faraday Discuss., 236, 364, 2022) and O 1s at 539.9 eV in H₂O (as given in Huang, J. Chem. Theory Comput., 20, 7990, 2024). A shift uses no measured value. Bader charges are our DFT code's, in r²SCAN, without the hole. Atoms keep their numbers in the clean stack. A depth counts from the plane that divides two layers, which an interface's own atoms can lie on either side of. Added atoms follow the last. A change is an atom's binding energy with the defect, less its own in the clean stack. Places in Å count from the defect's centre, with z across the layers.", "mean_lines_of_the_clean_stack": [{"line": "Ti 2p", "layer": "electrode", "inner_atoms": 17, "of_which_a_hole_counts_in_the_mean": 1, "shift_eV": "the zero", "Ti 2p₃/₂ binding energy from the Fermi level, eV": {"r²SCAN": 454.23, "LAK": 454.17, "PBEsol": 454.62}, "standard_deviation_of_their_initial_state_shifts_in_PBEsol_eV": 0.08}, {"line": "Al 2p", "layer": "electrode", "inner_atoms": 8, "of_which_a_hole_counts_in_the_mean": 1, "shift_eV": "the zero", "Al 2p binding energy from the Fermi level, eV": {"r²SCAN": 72.15, "LAK": 72.19, "PBEsol": 72.46}, "standard_deviation_of_their_initial_state_shifts_in_PBEsol_eV": 0.05}, {"line": "O 1s", "layer": "amorphous HfO₂", "inner_atoms": 40, "of_which_a_hole_counts_in_the_mean": 3, "shift_eV": "the zero", "O 1s binding energy from the Fermi level, eV": {"r²SCAN": 531.42, "LAK": 531.39, "PBEsol": 531.46}, "standard_deviation_of_their_initial_state_shifts_in_PBEsol_eV": 0.31, "part of the line that is screening by the other layers, in the continuum model, eV": -0.3}], "the_same_atoms_in_the_clean_stack": [{"atom": "Al91", "place": "in the electrode's outer plane at interface 1", "bonds_angstrom": {"O140": 1.962, "Ti65": 2.742, "Ti74": 2.795, "Ti75": 2.841, "Ti92": 2.91, "Ti84": 3.003, "Ti72": 3.042, "Ti90": 3.056}, "bader_charge": -0.45, "Al 2p shift, eV": {"r²SCAN": 0.5, "LAK": 0.46, "PBEsol": 0.48}, "parts_of_PBEsol's_shift_eV": {"initial_state": 0.49, "final_state": -0.01}, "Al 2p binding energy from the Fermi level, eV": {"r²SCAN": 72.65, "LAK": 72.65, "PBEsol": 72.94}}, {"atom": "Ti90", "place": "in the electrode's outer plane at interface 1", "bonds_angstrom": {"C73": 2.127, "O149": 2.308, "Al89": 2.638, "Al94": 2.916, "Al91": 3.056, "Al96": 3.164}, "bader_charge": 1.04, "Ti 2p shift, eV": {"r²SCAN": 0.03, "LAK": 0.02, "PBEsol": 0.05}, "parts_of_PBEsol's_shift_eV": {"initial_state": 0.19, "final_state": -0.14}, "Ti 2p₃/₂ binding energy from the Fermi level, eV": {"r²SCAN": 454.26, "LAK": 454.19, "PBEsol": 454.66}}, {"atom": "Ti84", "place": "in the electrode's outer plane at interface 1", "bonds_angstrom": {"O185": 1.998, "C64": 2.091, "Al89": 2.801, "Al83": 2.989, "Al91": 3.003, "Al85": 3.114}, "bader_charge": 1.25, "Ti 2p shift, eV": {"r²SCAN": 0.48, "LAK": 0.51, "PBEsol": 0.44}, "parts_of_PBEsol's_shift_eV": {"initial_state": 0.66, "final_state": -0.22}, "Ti 2p₃/₂ binding energy from the Fermi level, eV": {"r²SCAN": 454.71, "LAK": 454.68, "PBEsol": 455.06}}, {"atom": "O185", "place": "2.1 Å into the amorphous HfO₂ from the electrode's outer plane at interface 1", "bonds_angstrom": {"Ti84": 1.998, "Hf154": 2.08, "Hf228": 2.084}, "bond_angles_degrees": [112, 117, 129], "bader_charge": -1.39, "O 1s shift, eV": {"r²SCAN": -0.17, "LAK": -0.15, "PBEsol": -0.19}, "parts_of_PBEsol's_shift_eV": {"initial_state": 0.14, "final_state": -0.33}, "O 1s binding energy from the Fermi level, eV": {"r²SCAN": 531.26, "LAK": 531.24, "PBEsol": 531.28}, "its_gain_of_electrons_with_the_hole_in_r²SCAN": 0.0}], "with_the_defect": [{"place": "0.9 Å outside the electrode's outer plane at interface 1", "new_bonds_angstrom": {"Ti84–H286": 1.96, "Ti90–H286": 1.97, "Al91–H286": 1.79}, "atoms_with_a_hole": [{"atom": "Al91", "which": "bonded to the added H", "place": "in the electrode's outer plane at interface 1", "bonds_angstrom": {"H286": 1.785, "O140": 1.971, "Ti65": 2.742, "Ti74": 2.811, "Ti75": 2.863, "Ti92": 2.883}, "bader_charge": 0.1, "Al 2p shift, eV": {"r²SCAN": 0.67, "LAK": 0.64, "PBEsol": 0.59}, "parts_of_PBEsol's_shift_eV": {"initial_state": 0.47, "final_state": 0.12}, "Al 2p binding energy from the Fermi level, eV": {"r²SCAN": 72.82, "LAK": 72.83, "PBEsol": 73.04}, "change_eV": {"r²SCAN": 0.17, "LAK": 0.17, "PBEsol": 0.11}, "parts_of_PBEsol's_change_eV": {"initial_state": -0.02, "final_state": 0.13}}, {"atom": "Ti90", "which": "bonded to the added H", "place": "in the electrode's outer plane at interface 1", "bonds_angstrom": {"H286": 1.967, "C73": 2.156, "O149": 2.292, "Al89": 2.64, "Al94": 3.107, "Al96": 3.201}, "bader_charge": 1.12, "Ti 2p shift, eV": {"r²SCAN": 0.18, "LAK": 0.18, "PBEsol": 0.17}, "parts_of_PBEsol's_shift_eV": {"initial_state": 0.29, "final_state": -0.12}, "Ti 2p₃/₂ binding energy from the Fermi level, eV": {"r²SCAN": 454.4, "LAK": 454.35, "PBEsol": 454.79}, "change_eV": {"r²SCAN": 0.15, "LAK": 0.16, "PBEsol": 0.13}, "parts_of_PBEsol's_change_eV": {"initial_state": 0.1, "final_state": 0.03}}, {"atom": "Ti84", "which": "bonded to the added H", "place": "in the electrode's outer plane at interface 1", "bonds_angstrom": {"H286": 1.963, "O185": 2.037, "C64": 2.121, "Al89": 2.728, "Al83": 3.172, "Al85": 3.206}, "bader_charge": 1.31, "Ti 2p shift, eV": {"r²SCAN": 0.43, "LAK": 0.45, "PBEsol": 0.4}, "parts_of_PBEsol's_shift_eV": {"initial_state": 0.58, "final_state": -0.18}, "Ti 2p₃/₂ binding energy from the Fermi level, eV": {"r²SCAN": 454.65, "LAK": 454.62, "PBEsol": 455.02}, "change_eV": {"r²SCAN": -0.05, "LAK": -0.06, "PBEsol": -0.04}, "parts_of_PBEsol's_change_eV": {"initial_state": -0.08, "final_state": 0.04}}, {"atom": "O185", "which": "2.4 Å from the defect's centre", "place": "2.2 Å into the amorphous HfO₂ from the electrode's outer plane at interface 1", "bonds_angstrom": {"Ti84": 2.037, "Hf228": 2.045, "Hf154": 2.076}, "bond_angles_degrees": [109, 120, 131], "bader_charge": -1.38, "O 1s shift, eV": {"r²SCAN": -0.35, "LAK": -0.34, "PBEsol": -0.34}, "parts_of_PBEsol's_shift_eV": {"initial_state": -0.05, "final_state": -0.29}, "O 1s binding energy from the Fermi level, eV": {"r²SCAN": 531.08, "LAK": 531.05, "PBEsol": 531.13}, "its_gain_of_electrons_with_the_hole_in_r²SCAN": 0.0, "change_eV": {"r²SCAN": -0.18, "LAK": -0.19, "PBEsol": -0.15}, "parts_of_PBEsol's_change_eV": {"initial_state": -0.19, "final_state": 0.04}}], "near_atoms_angstrom": {"H286": [0.0, 0.0, 0.0], "Al91": [-1.09, -1.15, -0.82], "Ti84": [1.71, -0.59, -0.77], "Ti90": [-0.62, 1.72, -0.73], "O185": [1.92, -0.79, 1.24], "O149": [-0.78, 1.83, 1.56], "O140": [-1.44, -2.11, 0.86], "Hf154": [0.47, -2.11, 1.94], "Al89": [1.96, 2.1, -1.15], "Ti72": [0.51, 0.56, -3.09], "O112": [-0.95, -0.72, 2.99], "C64": [1.94, -0.91, -2.86], "C73": [-0.97, 2.0, -2.84], "Hf113": [1.08, 2.99, 1.7], "Ti65": [0.42, -2.36, -2.77], "Ti74": [-2.38, 0.45, -2.74], "Hf265": [-2.81, -1.57, 2.37]}, "PBEsol's initial-state changes of the near atoms' lines, with no hole, eV": {"Al91 2p": -0.02, "Ti84 2p": -0.08, "Ti90 2p": 0.1, "O185 1s": -0.19, "O149 1s": -0.02, "O140 1s": -0.08, "Hf154 4f": -0.01, "Al89 2p": -0.02, "Ti72 2p": -0.15, "O112 1s": 0.03, "C64 1s": -0.01, "C73 1s": 0.02, "Hf113 4f": 0.05, "Ti65 2p": -0.01, "Ti74 2p": -0.01, "Hf265 4f": -0.02}}], "agreement_of_the_functionals_on_the_changes": {"margin": 0.1, "all methods": {"on_each_atom's_sign": {"agree": 3, "disagree": 0, "too_close_to_tell": 1}, "on_each_pair's_order": {"agree": 5, "disagree": 0, "too_close_to_tell": 1}}, "LAK against r²SCAN": {"on_each_atom's_sign": {"agree": 3, "disagree": 0, "too_close_to_tell": 1}, "on_each_pair's_order": {"agree": 5, "disagree": 0, "too_close_to_tell": 1}, "mean_difference": -0.0025, "mean_absolute_difference_as_percent_of_the_mean_size": 5.5, "mean_absolute_difference_in_changes_between_atoms_as_percent_of_their_mean_size": 5.6}, "PBEsol against r²SCAN": {"on_each_atom's_sign": {"agree": 3, "disagree": 0, "too_close_to_tell": 1}, "on_each_pair's_order": {"agree": 5, "disagree": 0, "too_close_to_tell": 1}, "mean_difference": -0.01, "mean_absolute_difference_as_percent_of_the_mean_size": 21.8, "mean_absolute_difference_in_changes_between_atoms_as_percent_of_their_mean_size": 24.0}}, "median minutes for one hole on 32 CPUs, with each functional starting from the last one's orbitals": {"PBEsol": 23.8, "r²SCAN": 13.7, "LAK": 14.5}, "run_times": ["single points of the ground state in VASP, in PBEsol, then r²SCAN, then LAK, 2 runs (285 to 286 atoms): 3,291 to 4,732 s each on 32 vCPUs (AMD EPYC).", "single points with a core hole in VASP, in PBEsol, then r²SCAN, then LAK, 13 runs (285 to 286 atoms): 1,966 to 5,712 s each on 32 vCPUs (AMD EPYC, Intel Xeon)."]}